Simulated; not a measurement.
{"formula": "NaYMnBr6", "space_group": "P-31c", "property": "magnetic ordering temperature, exchange couplings and magnons", "method": {"name": "r²SCAN+U+rVV10 (U = 1.7 eV on Mn) fit to collinear orders' energies, with a classical Monte Carlo", "program": "The DFT code and UppASD 6.0.2", "known_error": "On oxides and fluorides with a U it was mostly too low, and came within a quarter of the measured ordering temperature for 7 of 9 in our first test but only 1 of 11 in a second, where it gave 0.1 to 2 times the measured one, and it was far too high for a ferromagnetic iodide."}, "notes": ["These values belong to the calculated collinear order, which may well not be the real one, and another order would have others.", "The couplings are from the energies of collinear orders, with the relaxed crystal held. 9 runs were made, in cells of up to 36 atoms. The k-meshes have 8 to 32 points.", "The model leaves out anisotropy, which can hold a collinear order against a small gain.", "The Curie–Weiss temperature is much rougher than an ordering temperature, and can have the wrong sign where couplings compete.", "A coupling's neighbours are the number of such pairs that an atom of its first site has, on average.", "With the same couplings, quantum spins S would have mean-field and Curie–Weiss temperatures (S + 1)/S times as large as these classical ones.", "With a U the couplings and magnons may still be too strong. Classical spins order too low, which can hide that in the temperature.", "The remaining notes are on the crystal's structure and ground state.", "In our tests on five chlorides and bromides, the gap in r²SCAN with a U was up to 1.5 eV too narrow.", "r²SCAN+U+rVV10 can choose the wrong magnetic order, or give one to a crystal that really has none."], "caution": "Some of these results are doubtful; see the notes after them.", "values": {"neel_temperature_K": null, "mean_field_temperature_K": null, "curie_weiss_temperature_K": -2.3, "model_keeps_the_order": false, "magnon_bandwidth_meV": null, "mean_spins_with_what_they_induce_μB": {"Mn": 5.0}, "chief_couplings": [{"pair": "Mn–Mn", "distance_Å": 6.95, "neighbours": 6, "spins": "parallel", "J_meV": -0.03}, {"pair": "Mn–Mn", "distance_Å": 7.58, "neighbours": 6, "spins": "opposed", "J_meV": -0.07}]}, "structure": {"cell": {"a": 6.947, "c": 12.87}, "sites": [["Na", "2b", 0, 0, 0], ["Y", "2c", "1/3", "2/3", 0.25], ["Mn", "2d", "2/3", "1/3", 0.25], ["Br", "12i", 0.0106, 0.3575, 0.6284]], "relaxed_in": "r²SCAN+U+rVV10 (U = 1.7 eV on Mn)", "starting_structure": "a calculated one from the Alexandria database"}, "ground_state": {"method": "r²SCAN+U+rVV10", "program": "dft", "energy_above_hull_meV_per_atom": 6, "magnetic_order": "antiferromagnetic", "kind_of_order_is_decided_in_this_method": false}, "notes_on_the_results": {"notes": ["They are fitted to E = −Σ J e·e over pairs of unit vectors, so a positive J favours parallel spins. There are 2 couplings, out to 7.6 Å, which take in those of longer bonds. The fit misses the energies by 0.00 meV per spin, where those energies span 0.42 meV per spin.", "All of one atom's couplings add up to: Mn +0.25 meV. In such a sum each counts as positive where it favours this order. In the model, parallel spins lie 0.42 meV per spin above this order, with the structure held.", "Cooled in UppASD, the model ends in a spiral or canted state, under 0.01 meV per spin below this order. That gain is 3.8% of the cooled state's energy. In that state the Mn–Mn pairs at 6.95 Å that are parallel in this order have a mean cosine of +0.47, and the Mn–Mn pairs at 7.58 Å that are opposed in this order have a mean cosine of −0.81.", "In a classical Monte Carlo (UppASD) the cooled state orders at 0.34 K, against 0.99 K in mean field. Since that state isn't the collinear order that was calculated, neither of its temperatures is given as a value. In one direction its order has next to no stiffness, since its layers or chains are hardly coupled or since couplings cancel, and a lone layer or chain of such spins never quite orders. So the Monte Carlo's figure is only an estimate: the temperature at which the order spreads across the finite sample that was simulated, or across one of its layers. Whether and where the real crystal orders would depend on its anisotropy and on quantum fluctuations, which are left out.", "The remaining notes are on the crystal's structure and ground state.", "The magnetic order is undecided, since the lowest states are too close to rank with confidence.", "The gap depends on the order: in r²SCAN+U+rVV10 and on the same k-points, another state, with a net moment of 5.0 μB per formula unit, has a gap that is 0.07 eV narrower."]}, "run_times": {"this_property": ["r²SCAN+U+rVV10 single point, 2 runs (18 atoms, 32 k-points, spin-polarised): 30 to 32 s each on 4 vCPUs (Intel Xeon).", "r²SCAN+U+rVV10 single point, 7 runs (36 atoms, spin-polarised): from 19 s (16 k-points) to 44 s (8 k-points) on 16 vCPUs (Intel Xeon), summing to 3.2 min.", "UppASD, classical Heisenberg Monte Carlo temperature scan with the model's ground state (2 spins and 12 couplings per cell, supercells of some thousands of spins): 67 s on 16 vCPUs (AMD EPYC).", "Together these used 73 vCPU-minutes."]}}